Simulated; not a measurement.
{"formula": "Sr2Hf7O16", "space_group": "R-3", "property": "phonon spectrum", "method": {"name": "harmonic phonons by finite displacements in r²SCAN", "program": "The DFT code for the forces and phonopy 4.13 for the interpolation, with our own scripts for the force constants and sums", "known_error": "In our tests of r²SCAN on insulators without moments, the highest optical frequency at Γ, without any longitudinal shift, was typically 1.3% from the measured one (91 crystals) and the entropy at 298 K 1.2% (62), with nine in ten within about 6 and 4%, but one soft polar mode was 30% too low."}, "notes": ["The force constants are from frozen waves at 4 distinct wavevectors, on a superlattice that is at least 12 Å across.", "The LO–TO splitting is from Born charges and ε∞ found by perturbation theory with r²SCAN.", "The sums over the modes are given whether or not the crystal survives to each temperature, and leave out anharmonicity and thermal expansion.", "An instability between the calculated wavevectors could be missed, as could a weak one to a uniform strain.", "The Debye temperature is that of a Debye spectrum with the same mean frequency, and can lie far from the usual one, which rests on the sound waves.", "The dispersion's lines are in the reciprocal axes of the conventional cell, and run from Γ up to the wave that doubles the primitive cell. A point with * is interpolated, which is least sure for the lowest branches, and can make a real mode imaginary. At ζ = 0 the longitudinal modes have their shift for that direction.", "Wavevectors q are in the reciprocal axes of the conventional cell.", "The values leave out spin–orbit coupling.", "The remaining notes are on the crystal's structure and ground state.", "The gap in r²SCAN is typically 20 to 30% too narrow, by our tests."], "values": {"has_imaginary_modes": false, "highest_frequency_cm-1": 789, "optical_frequencies_at_gamma_cm-1": [97, 97, 97, 97, 102, 120, 120, 126, 128, 128, 140, 154, 162, 162, 167, 167, 177, 184, 184, 194, 201, 201, 207, 211, 224, 253, 267, 267, 273, 273, 296, 301, 301, 304, 304, 313, 329, 329, 332, 375, 375, 377, 377, 388, 390, 390, 395, 399, 446, 451, 451, 473, 477, 485, 485, 495, 525, 562, 562, 578, 578, 597, 602, 602, 609, 609, 641, 720, 720, 737, 737, 788], "frequencies_at_zone_boundary_cm-1": {"q = (0, 0, 3/2)": [55, 55, 66, 66, 102, 106, 107, 107, 118, 118, 119, 121, 124, 124, 144, 157, 169, 169, 171, 171, 186, 186, 194, 194, 201, 203, 220, 229, 255, 255, 268, 278, 278, 291, 302, 302, 313, 313, 317, 338, 338, 355, 359, 359, 376, 376, 392, 392, 392, 432, 438, 450, 453, 453, 480, 486, 486, 489, 523, 566, 566, 570, 570, 592, 597, 601, 601, 611, 611, 722, 722, 728, 736, 736, 789], "q = (1/2, 0, 1/2)": [79, 90, 90, 92, 94, 101, 108, 109, 117, 118, 123, 128, 128, 131, 147, 148, 153, 156, 159, 165, 185, 189, 196, 202, 202, 210, 216, 229, 247, 259, 269, 279, 287, 288, 309, 311, 312, 315, 324, 326, 336, 337, 353, 364, 369, 372, 392, 400, 407, 414, 435, 446, 461, 468, 480, 485, 486, 505, 537, 548, 557, 570, 571, 576, 582, 610, 613, 622, 673, 697, 713, 716, 718, 729, 779], "q = (0, 1/2, 1)": [83, 88, 94, 94, 101, 103, 105, 109, 113, 115, 122, 126, 133, 136, 138, 140, 153, 157, 164, 172, 184, 184, 190, 195, 208, 209, 224, 237, 239, 269, 276, 281, 287, 290, 293, 296, 302, 316, 329, 332, 333, 346, 349, 368, 372, 376, 389, 393, 399, 427, 433, 441, 463, 465, 468, 485, 487, 521, 538, 544, 554, 571, 572, 577, 583, 609, 616, 623, 670, 700, 715, 719, 721, 726, 777]}, "dispersion_cm-1": {"(ζ, 0, 0)": {"ζ = 0": [0, 0, 0, 97, 97, 97, 97, 102, 120, 121, 126, 128, 128, 140, 154, 162, 162, 167, 167, 177, 184, 184, 194, 201, 205, 207, 211, 224, 253, 267, 273, 273, 278, 296, 301, 304, 304, 313, 325, 329, 332, 362, 375, 377, 377, 388, 390, 390, 395, 399, 438, 446, 451, 473, 477, 485, 485, 495, 525, 531, 562, 574, 578, 578, 597, 602, 609, 609, 641, 682, 720, 727, 737, 737, 788], "ζ = 3/4*": [61, 62, 84, 87, 101, 101, 110, 111, 114, 118, 121, 131, 133, 137, 141, 146, 154, 156, 161, 170, 179, 188, 194, 200, 204, 215, 217, 228, 253, 258, 268, 279, 281, 291, 292, 306, 316, 318, 323, 327, 337, 353, 361, 367, 371, 378, 388, 389, 401, 420, 441, 447, 455, 467, 473, 483, 492, 497, 528, 548, 565, 568, 572, 576, 584, 608, 609, 614, 654, 709, 719, 722, 728, 733, 781], "ζ = 3/2": [83, 88, 94, 94, 101, 103, 105, 109, 113, 115, 122, 126, 133, 136, 138, 140, 153, 157, 164, 172, 184, 184, 190, 195, 208, 209, 224, 237, 239, 269, 276, 281, 287, 290, 293, 296, 302, 316, 329, 332, 333, 346, 349, 368, 372, 376, 389, 393, 399, 427, 433, 441, 463, 465, 468, 485, 487, 521, 538, 544, 554, 571, 572, 577, 583, 609, 616, 623, 670, 700, 715, 719, 721, 726, 777]}, "(ζ, ζ, 0)": {"ζ = 0": [0, 0, 0, 97, 97, 97, 97, 102, 120, 121, 126, 128, 128, 140, 154, 162, 162, 167, 167, 177, 184, 184, 194, 201, 205, 207, 211, 224, 253, 267, 273, 273, 278, 296, 301, 304, 304, 313, 325, 329, 332, 362, 375, 377, 377, 388, 390, 390, 395, 399, 438, 446, 451, 473, 477, 485, 485, 495, 525, 531, 562, 574, 578, 578, 597, 602, 609, 609, 641, 682, 720, 727, 737, 737, 788], "ζ = 1/3*": [85, 87, 92, 97, 102, 103, 105, 108, 112, 112, 120, 124, 126, 127, 133, 151, 160, 168, 174, 178, 183, 189, 190, 194, 204, 211, 218, 237, 245, 265, 266, 274, 290, 291, 297, 300, 311, 318, 321, 333, 337, 345, 349, 358, 362, 377, 392, 398, 413, 416, 438, 442, 460, 472, 475, 481, 487, 514, 530, 553, 554, 564, 571, 586, 587, 597, 626, 628, 669, 702, 709, 716, 719, 722, 778], "ζ = 1/2": [83, 88, 94, 94, 101, 103, 105, 109, 113, 115, 122, 126, 133, 136, 138, 140, 153, 157, 164, 172, 184, 184, 190, 195, 208, 209, 224, 237, 239, 269, 276, 281, 287, 290, 293, 296, 302, 316, 329, 332, 333, 346, 349, 368, 372, 376, 389, 393, 399, 427, 433, 441, 463, 465, 468, 485, 487, 521, 538, 544, 554, 571, 572, 577, 583, 609, 616, 623, 670, 700, 715, 719, 721, 726, 777]}, "(0, 0, ζ)": {"ζ = 0": [0, 0, 0, 97, 97, 97, 97, 105, 120, 120, 126, 128, 128, 140, 154, 162, 162, 167, 167, 177, 184, 184, 200, 201, 201, 211, 215, 224, 253, 267, 267, 273, 273, 297, 301, 301, 304, 304, 313, 329, 329, 375, 375, 377, 377, 383, 388, 390, 390, 399, 441, 451, 451, 459, 477, 485, 485, 495, 524, 562, 562, 578, 578, 591, 597, 602, 602, 609, 609, 720, 720, 729, 737, 737, 788], "ζ = 3/4*": [32, 32, 58, 83, 83, 105, 105, 105, 119, 119, 122, 126, 126, 142, 155, 156, 162, 162, 175, 175, 183, 183, 198, 198, 201, 206, 221, 226, 260, 260, 260, 277, 277, 294, 302, 302, 308, 308, 316, 334, 334, 364, 366, 366, 377, 377, 391, 391, 394, 414, 442, 452, 452, 455, 479, 486, 486, 492, 524, 563, 563, 575, 575, 592, 597, 602, 602, 610, 610, 721, 721, 729, 737, 737, 789], "ζ = 3/2": [55, 55, 66, 66, 102, 106, 107, 107, 118, 118, 119, 121, 124, 124, 144, 157, 169, 169, 171, 171, 186, 186, 194, 194, 201, 203, 220, 229, 255, 255, 268, 278, 278, 291, 302, 302, 313, 313, 317, 338, 338, 355, 359, 359, 376, 376, 392, 392, 392, 432, 438, 450, 453, 453, 480, 486, 486, 489, 523, 566, 566, 570, 570, 592, 597, 601, 601, 611, 611, 722, 722, 728, 736, 736, 789]}}, "density_of_states": {"bin_width_cm-1": 40, "percent_of_modes": [0, 2, 11, 10, 8, 6, 5, 8, 7, 7, 4, 6, 4, 3, 6, 4, 1, 3, 3, 1]}, "mean_frequency_cm-1": 345, "mean_frequency_by_element_cm-1": {"Sr": 152, "Hf": 163, "O": 449}, "debye_temperature_of_the_mean_frequency_K": 662, "widest_gap_cm-1": 40, "branch_groups": [{"branches": 74, "range_cm-1": [0, 737], "kinetic_energy_percent": {"O": 64, "Hf": 28}}, {"branches": 1, "range_cm-1": [777, 789], "kinetic_energy_percent": {"O": 98}}], "zero_point_energy_meV_per_atom": 64.2, "vibrational_free_energy_meV_per_atom": {"50 K": 64, "100 K": 62, "200 K": 53, "298 K": 36, "600 K": -53, "1000 K": -227}, "vibrational_entropy_J_per_K_mol_atoms": {"50 K": 1.3, "100 K": 5.1, "200 K": 13.3, "298 K": 20.3, "600 K": 35.4, "1000 K": 47.5}, "isochoric_heat_capacity_J_per_K_mol_atoms": {"50 K": 3.1, "100 K": 8.3, "200 K": 15.5, "298 K": 19.3, "600 K": 23.2, "1000 K": 24.3}, "isochoric_specific_heat_at_298_K_J_per_g_K": 0.288, "mean_on_site_force_constant_N_per_m": {"Sr": 132, "Hf": 366, "O": 215}, "rms_displacement_along_one_axis_at_298_K_Å": {"Sr": 0.07, "Hf": 0.055, "O": 0.072}, "rms_displacement_along_one_axis_at_0_K_Å": {"Sr": 0.037, "Hf": 0.027, "O": 0.053}, "rms_displacement_by_axis_at_298_K_Å": {"Sr": {"c": 0.067, "perpendicular to c": 0.071}, "Hf": {"c": 0.053, "perpendicular to c": 0.056}, "O": {"c": 0.071, "perpendicular to c": 0.072}}}, "structure": {"cell": {"a": 6.376, "c": 26.664}, "sites": [["Sr", "6c", 0, 0, 0.3337], ["Hf", "3a", 0, 0, 0], ["Hf", "18f", 0.0022, 0.3703, 0.8848], ["O", "6c", 0, 0, 0.2362], ["O", "6c", 0, 0, 0.4296], ["O", "18f", 0.0053, 0.2785, 0.9574], ["O", "18f", 0.0129, 0.2864, 0.1367]], "relaxed_in": "r²SCAN", "starting_structure": "a calculated one from the Materials Project"}, "ground_state": {"method": "r²SCAN", "program": "dft", "energy_above_hull_meV_per_atom": 4, "magnetic_order": "none"}, "notes_on_the_results": {"notes": ["The optical frequencies at Γ are without the shift of the longitudinal modes, which takes none above the highest.", "The zone's boundary is listed only where a wave doubles the cell. The softest mode there has 88% of its kinetic energy on Hf and 12% on O, and moves the atoms mostly perpendicular to c."]}, "run_times": {"this_property": ["r²SCAN single point, 27 runs (25 atoms, 32 k-points): 19 to 44 s each on 4 vCPUs (AMD EPYC), summing to 18 min.", "r²SCAN single point, 91 runs (50 atoms, 16 k-points): 21 to 39 s each on 16 vCPUs (AMD EPYC), summing to 43 min.", "r²SCAN DFPT permittivity and Born charges with their ground state (25 atoms, 32 k-points, further k-points of its own for the field's response): 36 s on 4 vCPUs (AMD EPYC 9R45).", "phonopy, phonon spectrum and thermal properties from given force constants (25 atoms): 12 s on 4 vCPUs (AMD EPYC).", "phonopy, phonon density of states from given force constants (25 atoms): 6 s on 4 vCPUs (AMD EPYC).", "phonopy, phonon dispersion from given force constants (25 atoms): 2 s on 4 vCPUs (AMD EPYC).", "Together these used 13 vCPU-hours."]}}